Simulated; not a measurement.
{"formula": "C34H30N4O2", "space_group": "P-1", "property": "band gap", "method": {"name": "HSE06, without phonons or spin–orbit coupling, but for the values that name the coupling", "program": "dft", "known_error": "In our tests on crystals of molecules or rare-gas atoms, HSE06's gap was 2 to 4.6 eV narrower than our G₀W₀'s and 3.8 narrower than one measured band gap, though 0.3 above one edge of absorption."}, "notes": ["Coordinates of k are in the reciprocal axes of the conventional cell."], "structure": {"cell": {"a": 8.831, "b": 9.148, "c": 9.696, "alpha": 73.89, "beta": 69.82, "gamma": 62.11}, "sites": [["C", "2i", 0.0091, 0.0332, 0.1778], ["C", "2i", 0.0692, 0.4898, 0.7869], ["C", "2i", 0.0847, 0.9402, 0.2962], ["C", "2i", 0.077, 0.4083, 0.6815], ["C", "2i", 0.0946, 0.1238, 0.0684], ["C", "2i", 0.1514, 0.7804, 0.4949], ["C", "2i", 0.2236, 0.483, 0.8018], ["C", "2i", 0.2416, 0.9408, 0.3023], ["C", "2i", 0.2512, 0.1228, 0.0759], ["C", "2i", 0.2405, 0.3134, 0.5933], ["C", "2i", 0.3275, 0.0313, 0.1934], ["C", "2i", 0.3449, 0.5968, 0.0927], ["C", "2i", 0.3857, 0.3936, 0.7101], ["C", "2i", 0.3968, 0.307, 0.6071], ["C", "2i", 0.413, 0.4233, 0.1259], ["C", "2i", 0.4286, 0.7982, 0.4877], ["C", "2i", 0.4314, 0.6734, 0.9675], ["H", "2i", 0.0426, 0.583, 0.3344], ["H", "2i", 0.0583, 0.4386, 0.1444], ["H", "2i", 0.0393, 0.1984, 0.9749], ["H", "2i", 0.1117, 0.9659, 0.8283], ["H", "2i", 0.1503, 0.6971, 0.5986], ["H", "2i", 0.1427, 0.2071, 0.522], ["H", "2i", 0.2189, 0.5474, 0.8826], ["H", "2i", 0.2242, 0.6736, 0.1645], ["H", "2i", 0.3128, 0.196, -0.0119], ["H", "2i", 0.3455, 0.3638, 0.2238], ["H", "2i", 0.3773, 0.8088, 0.9447], ["H", "2i", 0.4042, 0.7347, 0.6015], ["H", "2i", 0.4484, 0.0301, 0.1994], ["H", "2i", 0.4296, 0.9152, 0.4942], ["H", "2i", 0.5059, 0.3883, 0.7216], ["O", "2i", 0.2544, 0.2266, 0.4944], ["N", "2i", 0.0317, 0.8382, 0.4192], ["N", "2i", 0.2796, 0.8378, 0.4313]], "relaxed_in": "r²SCAN+rVV10", "starting_structure": "a measured one from the Crystallography Open Database"}, "values": {"band_gap_eV": 4.42, "gap_type": "indirect", "valence_top_at": "zone-boundary point k = (0.5, 0, 0.5)", "conduction_bottom_at": "zone-boundary point k = (0.5, 0, 0)", "least_direct_gap_eV": 4.48, "least_direct_gap_at": "zone-boundary point k = (0.5, 0, 0.5)", "band_gap_with_spin_orbit_eV": 4.42}, "ground_state": {"method": "r²SCAN+rVV10", "program": "dft", "energy_above_hull_meV_per_atom": 167, "band_gap_eV": 3.61, "magnetic_order": "none"}, "notes_on_the_results": {"notes": ["Spin–orbit coupling doesn't change the gap in r²SCAN on this structure, and so is taken not to change HSE06's.", "The remaining notes are on the crystal's structure and ground state.", "Its volume ends 5% smaller than in the measured structure from which it began. The calculation leaves out thermal and zero-point expansion."]}, "run_times": {"this_property": ["HSE06 single point with band energies (70 atoms, 12 k-points, bands at 7 k-points): 26 s on 32 vCPUs (AMD EPYC).", "r²SCAN single point, 2 runs (70 atoms): 6 s (18 k-points) and 27 s (80 k-points) on 16 vCPUs (AMD EPYC).", "r²SCAN single point with band energies, 3 runs (70 atoms, 18 k-points): from 19 s (bands at 60 k-points) to 26 s (bands at 45 k-points) on 16 vCPUs, summing to 71 s.", "r²SCAN+SOC single point with band energies (70 atoms, 18 k-points, with a search for the band edges over many further k-points): 31 s on 16 vCPUs (AMD EPYC).", "Together these used 50 vCPU-minutes.", "Of these, the runs added for a study of the band edges with spin–orbit coupling (methods run: r²SCAN, r²SCAN+SOC) used 36 vCPU-minutes.", "A calculation may also rest on runs that weren't added for it."]}}